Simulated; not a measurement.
{"formula": "WMnPt14", "space_group": "P4/mmm", "property": "orbital make-up of the electronic states", "method": {"name": "r²SCAN, with Löwdin's projections of the states", "program": "our DFT code", "known_error": "In our tests on 61 crystals, our DFT code and VASP agreed within 0.05 eV on a centre and 1 point on a share nine times in ten, but another choice of orbitals often changes a share by 10 to 60% of itself, and typically moves a centre by 0.1 eV, or by 0.3 for an early metal's d and 0.7 for a metal's p."}, "notes": ["Our DFT code projects the states on free atoms' orbitals, made orthogonal by Löwdin's method, and our own script averages over energy, so counts and shares are approximate.", "A shell's centre is the mean energy of the middle 80% of its filled states, over all its element's atoms, and its marks are the means around their 10% and 90% points. Its count includes its share of the bonds, so a formally empty shell has one too.", "Energies are from the Fermi level, and states are counted down to −12 eV, or −17 for W 5d. A shell may have gaps between its marks, so its centre is a mean and needn't be a level. Weight in a distant band can pull a mark far out, and the centre too.", "Densities of states are of both spins, and are converged to about 5%, except beside narrow peaks and in dips. Those at the Fermi level are averaged over about 0.1 eV, so beside a steep edge they take in its tail.", "The rest of the states lies in shells that aren't named, such as most elements' outer s, or in no orbital, as between the atoms. Most metals' empty p shells aren't projected on, so their neighbours' counts and shares take in part of that weight.", "These states are calculated without spin–orbit coupling, which would split Pt 5d and W 5d.", "The remaining notes are on the crystal's structure and ground state.", "r²SCAN can give a metal moments that are too large, or that the real one lacks, and can choose the wrong order."], "values": {"filled_shells": {"W 5d": {"electrons_per_atom": 4.7, "centre_eV": -3.95, "lower_mark_eV": -6.8, "upper_mark_eV": -0.8}, "Mn 3d": {"electrons_per_atom": 5.5, "centre_eV": -2.9, "lower_mark_eV": -5.3, "upper_mark_eV": -1.0}, "Pt 5d": {"electrons_per_atom": 8.9, "centre_eV": -3.52, "lower_mark_eV": -6.2, "upper_mark_eV": -0.8}}, "states_at_the_fermi_level_per_eV_per_atom": 0.98, "mean_states_per_eV_per_atom_in_ranges_from_the_fermi_level": {"−1.5 to 0 eV": 1.12, "−0.3 to 0 eV": 1.24, "0 to 0.3 eV": 0.84, "0 to 1.5 eV": 0.57}, "shares_at_the_fermi_level_percent": {"Pt 5d": 86, "W 5d": 5, "Mn 3d": 2, "the rest": 7}, "states_at_the_fermi_level_per_eV_per_atom_of_its_element": {"W 5d": 0.85, "Mn 3d": 0.28, "Pt 5d": 0.96}}, "structure": {"cell": {"a": 5.547, "c": 7.902}, "sites": [["W", "1a", 0, 0, 0], ["Mn", "1c", 0.5, 0.5, 0], ["Pt", "1b", 0, 0, 0.5], ["Pt", "1d", 0.5, 0.5, 0.5], ["Pt", "2e", 0, 0.5, 0.5], ["Pt", "2f", 0, 0.5, 0], ["Pt", "8r", 0.2484, 0.2484, 0.2421]], "relaxed_in": "r²SCAN", "starting_structure": "a calculated one from the Alexandria database"}, "ground_state": {"method": "r²SCAN", "program": "our DFT code", "energy_above_hull_meV_per_atom": 22, "magnetic_order": "antiferromagnetic"}, "notes_on_the_results": {"notes": ["Within 1.5 eV of the Fermi level the density of states, per eV and atom and averaged over about 0.1 eV, is highest (1.26) at −0.20 eV. Within 1.5 eV of the Fermi level it is lowest (0.34) at +0.60 eV."]}, "run_times": {"this_property": ["Our DFT code, r²SCAN single point with density of states (32 atoms, 5×5×5 k-mesh, 9×9×9 k-mesh for the density of states, spin-polarised): 4.8 min on 16 vCPUs (Intel Xeon)."]}}